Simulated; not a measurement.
{"material": "amorphous Nb₅₉Ti₁₈Ba₁₃Si₁₀ oxide", "nominal_atomic_percent": {"Ba": 4.11, "Nb": 18.64, "O": 68.4, "Si": 3.16, "Ti": 5.69}, "how_its_cells_were_made": "The learned potential PET-MAD-S 1.6 cooled 6 melts of about 99 atoms (starting temperature 3300 to 3700 K) at 72 to 82 K/ps, with its pressure corrected to DFT's, to 45% of their starting temperature, and then to 300 K in a few ps. VASP, in r²SCAN+rVV10 without spin, then relaxed each glass's atoms and volume at 0 K. Springs kept the hot anions from pairing. So fast a quench leaves more disorder than a real glass has, and the composition may really crystallise or unmix.", "cell": "Number 4 of 6. One cell's values scatter about the glass's.", "atoms_in_the_cell": {"Ba": 4, "Nb": 18, "O": 67, "Si": 3, "Ti": 6}, "structure": {"method": "A learned potential's quench, last relaxed in r²SCAN+rVV10 by our DFT code.", "cubic_cell_side_angstrom": 11.351, "positions_angstrom": {"Ba": [[1.07, 6.0, 5.8], [6.78, 0.82, 1.62], [0.9, 5.05, 9.98], [7.06, 8.83, 6.0]], "Nb": [[9.59, 0.6, 10.32], [0.88, 9.36, 10.56], [10.14, 9.95, 3.75], [5.38, 6.05, 10.89], [9.33, 6.51, 3.6], [9.12, 1.85, 4.6], [4.94, 8.63, 1.5], [9.07, 3.49, 1.27], [8.26, 5.05, 6.36], [2.2, 9.42, 4.92], [9.12, 7.9, 8.69], [3.79, 11.33, 11.07], [1.47, 4.12, 2.08], [1.34, 1.21, 8.76], [8.39, 8.75, 0.89], [10.97, 10.07, 7.43], [4.02, 10.33, 7.62], [1.33, 7.69, 2.29]], "O": [[0.68, 9.35, 3.25], [11.21, 3.33, 1.93], [0.51, 0.73, 6.9], [7.63, 9.08, 8.72], [8.53, 2.51, 3.03], [8.93, 11.35, 3.62], [9.81, 11.07, 8.37], [8.09, 7.29, 2.18], [9.78, 5.9, 5.4], [2.15, 8.04, 9.91], [1.93, 2.98, 8.15], [0.43, 8.24, 0.71], [10.93, 8.65, 9.04], [8.24, 10.45, 10.93], [10.57, 10.43, 5.52], [2.11, 10.39, 0.14], [10.81, 10.64, 10.9], [8.01, 6.63, 7.47], [4.13, 6.33, 9.52], [7.5, 1.3, 5.53], [5.04, 2.3, 7.27], [9.97, 6.09, 9.03], [9.74, 9.54, 1.8], [4.36, 1.71, 0.59], [8.49, 4.05, 8.04], [4.65, 4.33, 11.33], [1.93, 4.49, 3.87], [2.32, 7.7, 4.12], [7.91, 1.0, 9.36], [8.88, 7.81, 10.7], [9.14, 8.5, 4.25], [3.74, 10.3, 9.49], [3.81, 8.35, 7.8], [5.71, 11.24, 10.62], [11.04, 1.62, 4.56], [7.35, 3.53, 0.92], [3.11, 7.98, 1.68], [3.5, 4.31, 6.06], [2.58, 1.2, 10.14], [4.34, 10.41, 1.42], [1.36, 5.86, 1.41], [2.2, 3.43, 0.32], [11.17, 6.83, 3.3], [7.01, 5.7, 10.12], [5.63, 6.39, 1.45], [9.65, 8.67, 7.0], [2.15, 2.24, 5.44], [2.01, 6.28, 8.04], [9.22, 4.99, 2.54], [5.48, 8.14, 3.4], [1.13, 10.57, 8.81], [9.19, 3.44, 5.59], [1.7, 11.24, 4.58], [5.81, 10.69, 7.75], [3.06, 0.63, 7.48], [5.26, 8.06, 11.08], [9.67, 4.23, 10.9], [9.28, 1.62, 0.52], [3.9, 9.86, 5.63], [1.29, 9.01, 6.43], [6.62, 4.27, 5.99], [11.09, 1.73, 9.61], [6.76, 9.48, 1.52], [7.49, 6.29, 4.58], [4.96, 2.54, 4.48], [3.52, 3.48, 2.32], [4.87, 5.41, 3.89]], "Si": [[3.77, 3.2, 0.73], [1.0, 1.11, 5.37], [3.02, 7.3, 8.74]], "Ti": [[6.12, 2.51, 5.87], [3.24, 2.69, 6.88], [7.02, 10.79, 9.45], [8.66, 4.97, 9.56], [3.81, 4.02, 4.24], [6.16, 6.49, 3.23]]}}, "density": {"method": "The volume that VASP's r²SCAN+rVV10 gave after the learned potential's quench.", "known_error": "It was 4% from the measured density (root mean square) in 45 oxide glasses and dense films.", "g_per_cm3": 4.16}, "thermal_conductivity": {"method": "Calculated by the harmonic theory of Allen and Feldman, in r²SCAN+rVV10 without spin, by our plane-wave PAW DFT code. That relaxed the cell's atoms again at its volume, to 0.003 eV/Å, and found its force constants by perturbation theory, at 500 eV and Γ. They were interpolated to 4×4×4 wavevectors, with the long-ranged forces of the Born charges. A mode's diffusivity sums its couplings to the others by the heat flux, and we gave that sum's delta function a Gaussian's standard deviation of 1.1 meV, which is four spacings of the lower half of the modes. The modes have Bose–Einstein statistics, and the structure is frozen at every temperature. Anharmonicity, the long free paths of sound waves, any electrons' heat and a film's interfaces are left out.", "known_error": "It usually reads low, and it failed its check on films. For about 55 bulk oxide glasses at room temperature, it gave a median 0.8 of the measured value, and 0.65 to 1.1 for eight in ten. About a quarter of those were measured as diffusivities, which we multiplied by our own heat capacities. For 19 oxide and nitride films the median was 0.8 too, but that range was 0.5 to 1.6, and it predicted the changes between one laboratory's films no better than assuming none. In–Zn and In–Ga–Zn oxides read 0.45 to 0.75, and no oxide of Hf or Zr could be checked. Other temperatures are nearly unchecked, and the cold values can be much lower still, as Si₃N₄'s was at 100 K.", "cautions": ["Some of these results are doubtful; see the notes after them."], "at_300_k_w_per_m_k": 0.739, "along_x_y_and_z_at_300_k_w_per_m_k": [0.797, 0.684, 0.736], "by_temperature_w_per_m_k": {"100 K": 0.386, "150 K": 0.521, "200 K": 0.617, "250 K": 0.687, "300 K": 0.739, "400 K": 0.807, "500 K": 0.846, "600 K": 0.871}, "notes_on_the_results": {"cautions": ["In this cell, some interpolated modes away from Γ are imaginary, and are left out."]}}, "dielectric_response": {"method": "Perturbation theory in r²SCAN+rVV10 by our DFT code, on a shifted 2×2×2 mesh, with the ions' part from the harmonic modes at Γ. One soft mode can dominate that part in a cell.", "known_error": "These weren't themselves checked against measurements. In 356 oxide cells both constants were a median 2% above those of a method in VASP, whose static constant erred by about 25% against measured oxides. That one was 1.6 to 1.8 times too high for five of nine films with much La or Zr, and only 0.4 to 0.6 of the four highest measured constants, those of Nb₂O₅, SrTa₂O₆, LaLuO₃ and a bismuth borate.", "electronic_dielectric_constant": 4.15, "static_dielectric_constant": 26.5, "mean_born_charges_e": {"Ba": 2.85, "Nb": 6.18, "O": -2.43, "Si": 3.99, "Ti": 4.75}}, "run_times": ["r²SCAN+rVV10 relaxation, perturbation theory with a field and Allen–Feldman sums in our DFT code (98 atoms): 575 s on 16 vCPUs (AMD EPYC)."]}